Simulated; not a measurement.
{"formula": "Sr2PdCu", "space_group": "P2_1/m", "property": "relaxed structure and formation energy", "method": {"name": "r²SCAN", "program": "dft", "known_error": "On alloys and other crystals with few anions or none in our tests, it missed measured formation enthalpies by 0.05 eV per atom and volumes by 1.5% on average. Its competing phases and elements may have used one too. Put on one zero, their energies agreed within 0.13 meV per atom in nine of ten, but about one magnetic run in fifty ended in another state."}, "notes": ["A learned potential took the relaxation's first steps, and DFT finished it. No distortion of lower symmetry was looked for, except any that an order of spins or orbitals brings, so the crystal may be unstable against one.", "The hull is built from a list of measured and predicted phases of these elements, in the same method. Most of those were relaxed by a learned potential and then loosely by DFT, which in a few left the potential's cell as it was.", "In our tests the cohesive energies of 22 transition metals missed by 0.4 eV per atom on average, and a compound carries its elements' errors in proportion.", "The states at the Fermi level are averaged over about 0.1 eV.", "A label such as Sr1 counts that element's sites, in the structure's order.", "Our list of phases has no other structure of this formula, so none was compared."], "structure": {"cell": {"a": 6.151, "b": 4.436, "c": 8.694, "beta": 110.7}, "sites": [["Sr", "2e", 0.2196, 0.25, 0.4324], ["Sr", "2e", 0.2239, 0.25, 0.9286], ["Pd", "2e", 0.6174, 0.25, 0.2791], ["Cu", "2e", 0.6203, 0.25, 0.7798]], "relaxed_in": "r²SCAN", "before_relaxation": {"source": "a calculated one from the Open Quantum Materials Database", "space_group": "P2_1/m", "cell": {"a": 6.156, "b": 4.473, "c": 8.667, "beta": 110.67}, "sites": [["Sr", "2e", 0.218, 0.25, 0.4318], ["Sr", "2e", 0.2229, 0.25, 0.9287], ["Pd", "2e", 0.6238, 0.25, 0.2808], ["Cu", "2e", 0.6248, 0.25, 0.7808]]}}, "values": {"formation_energy_eV_per_atom": -0.353, "energy_above_hull_meV_per_atom": 8, "cohesive_energy_eV_per_atom": 3.25, "band_gap_eV": 0.0, "states_at_fermi_level_per_eV_per_atom": 0.45, "unenhanced_sommerfeld_coefficient_mJ_per_K2_per_mol_of_atoms": 1.06, "density_g_per_cm3": 5.17, "volume_Å3_per_atom": 27.74, "magnetic_order": "none", "dimensions_of_bonding": 3, "is_polar": false, "nearest_neighbours_Å": {"Pd–Cu": 2.61, "Sr–Cu": 3.14}, "neighbours": {"Sr1": "3 Cu (1 at 3.15 and 2 at 3.25 Å), 4 Pd (1 at 3.17, 2 at 3.23 and 1 at 3.47 Å) and 6 Sr (2 at 3.92, 2 at 3.98 and 2 at 4.02 Å)", "Sr2": "4 Cu (1 at 3.14, 2 at 3.25 and 1 at 3.47 Å), 3 Pd (1 at 3.15 and 2 at 3.22 Å) and 6 Sr (2 at 3.88, 2 at 4.02 and 2 at 4.06 Å)", "Pd": "2 Cu at 2.61 Å (117° apart) and 7 Sr at 3.15 to 3.47 Å", "Cu": "2 Pd at 2.61 Å (117° apart) and 7 Sr at 3.14 to 3.47 Å"}, "lowest_mixture_of_other_formulas": [{"formula": "Sr3Pd2", "space_group": "R-3", "share_of_atoms": 0.625, "formation_energy_eV_per_atom": -0.538, "structure_is_by_analogy": true}, {"formula": "SrCu3", "space_group": "R-3m", "share_of_atoms": 0.25, "formation_energy_eV_per_atom": -0.062, "structure_is_from": "OQMD"}, {"formula": "SrCu", "space_group": "P6_3/mmc", "share_of_atoms": 0.125, "formation_energy_eV_per_atom": -0.076, "structure_is_from": "the Materials Project"}], "energy_above_that_mixture_meV_per_atom": 8}, "notes_on_the_results": {"notes": ["The formation energy is relative to fcc Sr (ferromagnetic in r²SCAN, unlike the real metal; the moments lower it by about 8 meV per atom), fcc Pd (ferromagnetic in r²SCAN, unlike the real metal; the moments lower it by about 10 meV per atom) and fcc Cu.", "The relaxed crystal is itself among the listed phases, one from OQMD.", "No lower state came from starting with parallel spins."]}, "run_times": {"relaxation_and_ground_state": ["The learned potential PET-MAD, first guess at the structure, which DFT may not use (8 atoms): 13 s on 4 vCPUs (AMD EPYC).", "r²SCAN single point, 4 runs (8 atoms): from 15 s (150 k-points, light settings) to 25 s (150 k-points, spin-polarised, light settings) on 4 vCPUs (AMD EPYC), summing to 80 s.", "r²SCAN single point (8 atoms, 378 k-points): 16 s on 16 vCPUs (AMD EPYC).", "r²SCAN relaxation, 2 runs (8 atoms): 14 s (180 k-points, 5 steps) and 17 s (378 k-points, 4 steps) on 16 vCPUs (AMD EPYC).", "r²SCAN single point with band energies (8 atoms, 240 k-points, bands at 306 k-points): 11 s on 16 vCPUs (AMD EPYC).", "Together these used 22 vCPU-minutes."]}}